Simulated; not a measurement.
{"fragment": "EtCpH", "formula": "C7H10", "abbreviations": {"EtCpH": "1-ethylcyclopentadiene, C7H10"}, "face": "NiSi₂(111)", "about": "Part of a network of reactions for the thermal atomic layer deposition of NiSi2 on itself. The slab was cut from the crystal at rev-vdW-DF2's lattice (a = 5.437 Å), and is 10.9 Å thick, with its lowest 50% of atoms held and Si outermost. In rev-vdW-DF2 it had the lowest surface energy of 18 endings of 9 low-index faces that aren't polar, each in its smallest cell, at chemical potentials midway between those of the film's equilibria with its two neighbouring solids. In rev-vdW-DF2's tests of this slab with Cl, CO and an adatom, a finer k-mesh than the energies' moved an energy of adsorption by up to 0.02 eV (2.5%), a wider cell (where the site was the same) by 0.009 eV (1.1%), and more held layers by 0.01 eV (1.2%), where the percentages are of those energies' mean size.", "method": "Plane-wave PAW DFT. rev-vdW-DF2 made the structures and vibrations, from starts that learned potentials proposed, and r²SCAN+rVV10, optB88-vdW and RPBE are single points on those structures. optB88-vdW is close kin to rev-vdW-DF2, so their agreement shows little, and RPBE has no dispersion, so it binds large fragments too weakly. A star marks what is adsorbed. Each fragment is alone in its cell on a clean face, where a film that grows is crowded and rough. Energies are electronic, with no zero-point energy unless they say so. The slab is Ni36Si72, with its lowest 54 atoms held, in a cell of 1.15 nm² by 30 Å, with a dipole correction. Its k-mesh is 2×2 shifted for structures and 3×3 shifted for energies, which are extrapolated from a Gaussian smearing of 0.2 eV. Each energy had a search for lower electronic states. rev-vdW-DF2's also tested for a magnet, and the other methods have spin only where it found one. Free molecules and solids were relaxed in rev-vdW-DF2 too, in cells and meshes of their own, and each method has one cutoff for them and the slab. Atoms count as bonded within 1.22 times the sum of their covalent radii plus 0.1 Å, and hollows of different stacking aren't told apart. Wavenumbers are with the slab held still, so by the reduced mass the stretch of a bond to one of its atoms is too low, by up to about half where that atom is much the lighter.", "search": "The learned potential PET-MAD relaxed 112 starts, which were made by docking it at random sites. It then tried 96 changes to the lowest. Another learned potential relaxed 144 more starts. DFT relaxed 5 of the proposed structures.", "known_errors": ["Against 9 binding energies of H, O and small molecules on Ru, Rh and Ir, derived from measurements, the mean absolute error was 0.33 eV (29% of the mean size) in rev-vdW-DF2, 0.49 (43%) in r²SCAN+rVV10, 0.33 (29%) in optB88-vdW and 0.29 (25%) in RPBE. In rev-vdW-DF2, all of them were too strong. RPBE's error is mostly that of NH₃ and two alkanes, which it binds too weakly or not at all. In rev-vdW-DF2, 7 differences between them of over 0.2 eV (0.61 on average) were 25% off, and 100% had the right sign. So rev-vdW-DF2 missed our pass mark (0.2 eV and 25%, with differences under 50% off and 85% right in sign). Trends between faces are barely tested. No measured case had a halogen, a precursor or a large ligand, or was on Mo or a compound.", "A random 75 early fragments were searched again, about three times as hard and from another seed. In rev-vdW-DF2 that found a state over 0.1 eV lower (3% of a mean formation energy) in 6 of them, by at most 0.8 eV. The larger ones among them had had about 50 to 65 starts on PET-MAD, where later ones have 112."], "adsorption_energy_eV": {"reaction": "EtCpH(g) → EtCpH*", "rev-vdW-DF2": -1.46, "r²SCAN+rVV10": -1.63, "optB88-vdW": -1.51, "RPBE": -0.21, "range": "1.42 eV, 118% of their mean size (0.17 eV without RPBE)", "signs": "agree"}, "formation_energy_eV": {"reaction": "7 CH4(g) → EtCpH* + 9 H2(g)", "rev-vdW-DF2": 5.65, "r²SCAN+rVV10": 6.4, "optB88-vdW": 5.57, "RPBE": 7.74, "range": "2.17 eV, 34% of their mean size (0.83 eV without RPBE)", "signs": "agree"}, "desorption": {"about": "Whole, by detailed balance with an ideal gas, assuming that every collision sticks with no barrier, on 15 sites a nm². It may react sooner. The adsorbate's atoms vibrate harmonically on a rigid slab, with imaginary modes and those under 50 cm⁻¹ raised to that, which understates the entropy of what is loosely bound.", "°C": [200, 300, 400], "rev-vdW-DF2_zero_point_change_on_adsorbing_eV": 0.04, "free_energy_of_adsorption_at_10_Pa_eV": {"rev-vdW-DF2": [0.01, 0.31, 0.6], "r²SCAN+rVV10": [-0.16, 0.13, 0.43], "optB88-vdW": [-0.04, 0.25, 0.55]}, "log10_rate_constant_per_s": {"rev-vdW-DF2": [4.0, 6.6, 8.3], "r²SCAN+rVV10": [2.2, 5.1, 7.0], "optB88-vdW": [3.5, 6.1, 7.9], "range": [1.8, 1.5, 1.3]}, "unbound_at_this_structure_or_too_weakly_bound_for_a_rate_in": ["RPBE"]}, "in_rev-vdW-DF2": {"bonded": "C to 1 Si (×2)", "bonds_to_the_slab_Å": {"C8–Si(s)": [2.03], "C13–Si(s)": [2.01]}, "own_bonds_Å": {"C1–C5": 1.53, "C5–C8": 1.54, "C8–C9": 1.49, "C9–C11": 1.36, "C11–C13": 1.49, "C8–C15": 1.55, "C13–C15": 1.54}, "bader_charge_e": -0.96, "bader_charges_e": {"C1": 0.03, "C5": 0.05, "C8": -0.47, "C9": -0.06, "C11": -0.05, "C13": -0.52, "C15": 0.02}, "work_function_eV": {"clean": 4.74, "with_it": 4.23}, "largest_move_of_a_slab_atom_Å": 0.2, "wavenumbers_cm-1": "60 87 99 122 165 204 216 250 308 336 370 480 567 637 743 750 777 817 893 898 914 938 970 994 1040 1050 1065 1118 1141 1146 1199 1245 1285 1309 1327 1359 1407 1427 1445 1453 1520 2899 2906 2929 2938 2951 2954 3010 3011 3068 3093", "poses_and_their_eV_above_it_on_the_structures_mesh": [["C to 1 Si (×2)", 0.0], ["C to 1 Si (×2)", 0.02], ["C to 1 Si (×2)", 0.18]], "structure_Å": "C1 0.00 0.00 4.38; H2 0.25 0.95 4.87; H3 -1.00 -0.29 4.73; H4 0.71 -0.76 4.74; C5 0.07 0.15 2.86; H6 1.07 0.53 2.58; H7 -0.65 0.92 2.53; C8 -0.20 -1.15 2.08; C9 0.69 -2.30 2.40; H10 1.76 -2.19 2.59; C11 0.02 -3.48 2.39; H12 0.47 -4.46 2.57; C13 -1.41 -3.29 2.03; H14 -2.11 -3.92 2.60; C15 -1.60 -1.78 2.27; H16 -2.39 -1.31 1.66; H17 -1.90 -1.63 3.32; Si(s) 0.04 -0.66 0.12; Si(s) -1.77 -3.78 0.12"}, "run_times": ["a search for a fragment's poses with the learned potential PET-MAD (125 atoms): 1,006 s on 16 vCPUs (AMD EPYC).", "relaxations with a learned potential, and not DFT (125 atoms): 31 s on one shared H100.", "rev-vdW-DF2 relaxation of a slab, 6 runs (108 to 125 atoms): 33 to 359 s each on 16 vCPUs (AMD EPYC, Intel Xeon).", "rev-vdW-DF2 single point on a slab, with a search for lower electronic states, 3 runs (108 to 125 atoms): 26 to 1,677 s each on 16 vCPUs (AMD EPYC, Intel Xeon).", "r²SCAN+rVV10 single point on a slab, with a search for lower electronic states, 2 runs (108 to 125 atoms): 154 to 431 s each on 16 vCPUs (AMD EPYC, Intel Xeon).", "optB88-vdW single point on a slab, with a search for lower electronic states, 2 runs (108 to 125 atoms): 47 to 169 s each on 16 vCPUs (AMD EPYC).", "RPBE single point on a slab, with a search for lower electronic states, 2 runs (108 to 125 atoms): 34 to 99 s each on 16 vCPUs (AMD EPYC, Intel Xeon).", "rev-vdW-DF2 force constants of an adsorbate by finite differences in the DFT code, 3 runs (125 atoms): 601 to 1,700 s each on 16 vCPUs (AMD EPYC, Intel Xeon)."]}